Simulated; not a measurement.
{"formula": "Ba2GeSb4S10", "space_group": "P4_2/mbc", "property": "point defect", "of": {"defect": "Sn on Sb's site", "site": ["Sb", "8h", 0.1309, 0.4126, 0]}, "method": {"name": "r²SCAN+rVV10 supercell at one k-point, searched from several starting structures in PBEsol, corrected for its size, and set against HSE06's band edges", "program": "VASP 6.6.1, with our DFT code for the band edges and the permittivity, and pydefect 0.10.1 for the correction", "known_error": "Twenty donors' levels were 0.15 eV from measured ones on average, but the seven deeper than 0.1 eV were 0.4 off and the worst 1.4, and localised holes were up to 0.8 eV too deep; formation energies were 0.5 eV off for Schottky and Frenkel pairs, nearly all in halides, and a like calculation of neutral oxygen vacancies was 0.8 eV off."}, "notes": ["Charges from +1 to −1 were calculated, in a supercell of 68 atoms whose images lie 11.4 Å apart. There, at one mean-value k-point, away from Γ, VASP relaxed eleven defect structures with PBEsol, and then, with r²SCAN+rVV10, the best at each charge that the defect held. A relaxation stops, often at its first step in the second functional, once it is predicted to gain under 4 meV more in the first or 8 meV in the second, and that gain is counted. One that runs out of steps may have up to 50 meV left. The size correction (after Kumagai and Oba) uses a static permittivity of 18 to 26 by axis. Of two sites it is on the one that is lowest at a charge of −1, by 0.11 eV in PBEsol. Its other charges were started only there, and on another site its levels may differ.", "Only the nearest neighbours are listed, so longer bonds may be left out.", "The remaining notes are on the crystal's structure and ground state.", "The gap in r²SCAN+rVV10 is typically 20 to 30% too narrow, by our tests."], "caution": "Some of these results are doubtful; see the notes after them.", "structure": {"cell": {"a": 11.393, "c": 13.569}, "sites": [["Ba", "8g", 0.2334, 0.7334, 0.25], ["Ge", "4b", 0, 0, 0.25], ["Sb", "8h", 0.039, 0.845, 0], ["Sb", "8h", 0.1309, 0.4126, 0], ["S", "8h", 0.2306, 0.7437, 0], ["S", "16i", 0.0192, 0.1531, 0.3492], ["S", "16i", 0.021, 0.3185, 0.1335]], "relaxed_in": "r²SCAN+rVV10", "starting_structure": "a measured one from the Crystallography Open Database"}, "values": {"host_band_gap_eV": 1.85, "stable_charges": [0, -1], "further_charges_may_be_stable": true, "transition_levels": [{"charges": "0/-1", "above_valence_band_eV": 0.38, "below_conduction_band_eV": 1.48, "kind": "hole localised at the defect"}], "formation_energy_with_fermi_level_at_valence_band_top_eV": {"+1": 0.91, "0": 0.85, "-1": 1.23}, "formation_energy_with_fermi_level_in_mid_gap_eV": 0.31, "growth_for_these_energies": {"favours_the_defect": "most", "chemical_potentials_from_elements_at_0_K_eV": {"Sn": -0.53, "Sb": -0.08}, "in_equilibrium_with": ["solid Sn₂S₃ from the Materials Project", "solid Ba₂GeS₄ (structure by analogy)"]}, "unpaired_electrons": {"0": 1, "-1": 0}}, "ground_state": {"method": "r²SCAN+rVV10", "program": "our DFT code", "energy_above_hull_meV_per_atom": 0, "magnetic_order": "none"}, "notes_on_the_results": {"notes": ["Aligned by the mean electrostatic potential, HSE06's valence-band top lies 0.27 eV below r²SCAN+rVV10's, and its conduction-band bottom 0.18 eV above r²SCAN+rVV10's, whose gap is 1.41 eV with the supercell's settings. These values leave out spin–orbit coupling, which hardly changes the ground state's gap. Unless it is said below, a deep level stays put while those edges move, so its depth changes by that edge's shift.", "At the level (0/−1) the hole is localised on and around one Sn (one with 3 S neighbours). Its energy is taken from the orbital that it empties, in the distorted cell with that orbital filled, since r²SCAN would spread it out, and moves with the valence-band top from r²SCAN to HSE06. In our tests holes that spread this far over their neighbours came out 0.2 to 0.3 eV too deep in a cell of the usual size. It isn't known whether the defect can turn positive, since no starting structure put a second hole into the first one's distortion.", "At a charge of −1, it has 3 S at 2.59 Å, where Sb had 3 S at 2.45 to 2.49 Å. At a charge of 0 the defect has the localised hole. 33% of its orbital is on one Sn, with 36% in all on three S nearby. The Sn's 3 bonds to S, of 2.59 Å, shorten by 0.10 Å. The Sn moves 0.19 Å relative to those neighbours.", "At a charge of +1 it or the atoms near it can rearrange, but the best such structure that was found misses being stable by 0.06 eV where it comes nearest: it has 5 S at 2.58 to 2.90 Å, where Sb had 3 S at 2.45 to 2.49 Å, and lies 0.7 Å off the site, and 2 S atoms have moved 0.9 to 1.0 Å off their sites, and two S have formed a bond of 2.10 Å.", "The following capture's numbers are only for information, and aren't settled, since the carrier is loosely trapped, and in GaN such a one's emission came out 0.8 eV too low. At a charge of 0 the defect can capture an electron from the conduction-band bottom, which frees 1.48 eV. The atoms then move, by 3.8 amu^½ Å in mass-weighted distance, and give 0.42 eV to phonons, so the emission peaks at 1.06 eV. Of that relaxation, 0.15 eV is the correction for the cell's size, mostly for the ions' polarisation beyond it. The motion and its forces are only those within the cell. By the forces that set off that motion, the phonons' mean energy is 27 meV, and so the Huang–Rhys factor is 15. That makes the band 0.25 eV wide at half its height in the cold, and 0.36 eV at 300 K. The two states' parabolas cross 0.68 eV up, which is the classical barrier to capture without light. Any error in HSE06's gap passes into these energies.", "With the Fermi level less than 0.62 eV below the conduction-band bottom its energy is below zero, so it would form until it had pushed the Fermi level back."]}, "run_times": {"this_property": ["Our DFT code, r²SCAN single point, 2 runs (68 atoms): 13 s (8 k-points) and 27 s (36 k-points) on 16 vCPUs (AMD EPYC).", "Our DFT code, r²SCAN single point with band energies, 3 runs (68 atoms): from 19 s (8 k-points, bands at 3 k-points) to 44 s (8 k-points, bands at 21 k-points) on 16 vCPUs (AMD EPYC), summing to 94 s.", "Our DFT code, HSE06 single point (68 atoms, 2 k-points): 6.5 min on 32 vCPUs (AMD EPYC).", "Our DFT code, r²SCAN DFPT Γ-point phonons, permittivity and Born charges with their ground state (68 atoms, 3×3×3 k-mesh, further k-points of its own for the field's response): 12 min on 16 vCPUs (AMD EPYC).", "pydefect, finite-size charge corrections, 16 runs: 2 to 4 s each on 4 vCPUs, summing to 43 s.", "Its runs, timed or not, include those on the perfect crystal, and any on an element, but not those behind its hull of competing phases."]}}